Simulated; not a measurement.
{"material": "amorphous Hf₉₂Ge₈ oxide", "family": "optical oxide films and glasses", "design": {"base": "Hf", "second": "Ge", "second_percent": 8, "third": null, "third_percent": 0, "fourth": null, "fourth_percent": 0}, "nominal_atomic_percent": {"Ge": 2.67, "Hf": 30.67, "O": 66.67}, "method": "One cell of this glass, which learned potentials quenched from the melt and DFT then relaxed. One cell's values scatter about the glass's. Springs kept the hot anions from pairing. So fast a quench leaves more disorder than a real glass has, and the composition may really crystallise or unmix. VASP then calculated the cells in r²SCAN+rVV10 at one k-point, without spin. A cell counts as relaxed if no force is over 0.15 eV/Å. A learned potential proposes how the ions follow a strain or a field, and directions in which it slides are pinned. That can leave one cell's modulus a fifth too high. The moduli are Voigt's averages, an upper bound. Neighbours are counted within 1.32 times the cation's usual distance to its three nearest anions, and their means are over the cations. The mean bond length averages each kind of bond's median. The formation energy is from the elements' crystals and molecules, whose runs had their own cutoff and k-meshes, with no correction. The electrons' responses are plain r²SCAN's. The spectrum is of independent electrons on a finer mesh, with the empty bands raised by HSE06's shift. Tauc's line is fitted where α is 30,000 to 200,000 per cm, and no gap is given where it ends well below the cells' lowest transitions. The index is at 633 nm, from ε∞ in a finite field, with that spectrum's dispersion.", "check_against_measurements": {"summary": "Against measurements on dense films and bulk glasses of oxides and oxynitrides, this method's mean error, and its root-mean-square error in a change, were: density 1% low and 5% (45 cases); Young's modulus 18% low and 21% (29 cases); index 1% high and 3% (34 cases); dielectric constant κ 3% low and 37% (76 cases); Tauc gap 13% low and 23% (31 cases, and 1 with no value). Over amorphous materials of all sorts, they were 1% high and 2% for 50 bond lengths, and 1% high and 13% for 53 coordination numbers. No formation energy or thermal conductivity was compared.", "properties": {"density": {"bar": "met", "least_change_taken_as_resolved": "12%"}, "Young's modulus": {"bar": "missed, with an error in a change of 21% (23% among films), against a bar of 11% and 64% for predicting no change", "least_change_taken_as_resolved": "26%"}, "refractive index": {"bar": "missed, with an error in a change of 4.1% among films, against a bar of 3.5% and 19% for predicting no change", "least_change_taken_as_resolved": "7%"}, "dielectric constant κ": {"bar": "missed, with an error in a change of 37% (45% among films), against a bar of 15% and 90% for predicting no change", "least_change_taken_as_resolved": "57%"}, "Tauc gap": {"bar": "missed, with an error in a change of 23%, against a bar of 9% and 39% for predicting no change", "least_change_taken_as_resolved": "26%"}, "mean bond length": {"bar": "missed, with an error in a change of 2.7% among films, against a bar of 2% and 22% for predicting no change", "least_change_taken_as_resolved": "4%"}, "mean coordination number": {"bar": "missed, with an error in a change of 13% (15% among films), against a bar of 10% and 69% for predicting no change", "least_change_taken_as_resolved": "17%"}}}, "atoms_in_the_cell": {"Ge": 3, "Hf": 30, "O": 66}, "density_g_per_cm3": 8.797, "youngs_modulus_gpa": 128.753, "mean_coordination": 6.152, "mean_bond_length_angstrom": 2.086, "formation_energy_ev_per_atom": -3.526, "bulk_modulus_gpa": 106.056, "shear_modulus_gpa": 49.61, "failures": [], "structure_from_the_learned_potential": {"cubic_cell_side_angstrom": 10.824, "positions_angstrom": {"Ge": [[5.322, 8.949, 6.706], [9.93, 3.996, 0.88], [2.822, 6.092, 10.527]], "Hf": [[2.83, 6.899, 7.538], [4.677, 4.558, 5.67], [8.817, 7.314, 10.547], [7.556, 7.416, 5.547], [10.188, 10.321, 0.694], [7.603, 1.903, 2.138], [1.978, 2.224, 0.065], [6.128, 5.771, 8.432], [5.67, 7.964, 0.392], [7.54, 2.559, 9.535], [3.767, 9.822, 2.618], [7.264, 10.312, 8.572], [0.142, 6.61, 5.409], [10.087, 9.715, 4.953], [10.422, 8.817, 8.257], [2.205, 9.426, 10.138], [6.209, 1.043, 5.304], [5.197, 4.027, 0.655], [1.232, 3.578, 6.135], [3.637, 1.828, 3.561], [7.957, 4.178, 6.298], [0.493, 1.308, 3.152], [6.952, 5.427, 3.038], [2.059, 4.545, 2.778], [9.749, 1.558, 7.026], [4.863, 0.676, 10.616], [9.653, 4.005, 3.847], [7.488, 9.365, 2.751], [10.632, 4.897, 8.882], [1.053, 7.955, 2.163]], "O": [[2.511, 2.677, 1.949], [10.334, 10.326, 2.925], [8.266, 0.013, 1.352], [8.168, 9.434, 4.759], [2.256, 0.317, 3.297], [8.91, 3.717, 8.263], [9.525, 5.343, 10.641], [0.325, 5.27, 7.004], [3.953, 2.712, 10.506], [2.843, 0.569, 9.983], [5.829, 10.659, 6.854], [3.757, 4.492, 3.824], [10.135, 8.277, 0.956], [1.574, 8.334, 8.46], [8.759, 4.85, 2.192], [4.895, 2.531, 5.138], [1.015, 6.012, 2.015], [0.426, 1.232, 1.015], [4.016, 9.402, 0.427], [5.689, 8.261, 5.183], [9.34, 2.093, 3.127], [3.245, 4.932, 0.935], [7.618, 7.347, 3.464], [6.126, 3.522, 2.337], [1.944, 5.581, 9.084], [4.41, 0.893, 1.781], [6.94, 8.53, 7.441], [4.397, 6.611, 9.854], [0.526, 3.634, 10.432], [7.569, 8.209, 1.052], [2.068, 7.537, 0.228], [0.058, 8.044, 3.979], [2.815, 8.181, 3.013], [5.615, 9.004, 2.315], [9.819, 10.337, 7.025], [2.907, 4.499, 6.607], [1.968, 7.2, 5.876], [6.351, 4.292, 9.847], [1.833, 2.591, 4.408], [9.033, 5.703, 5.031], [8.802, 9.146, 9.507], [9.901, 3.261, 5.753], [6.105, 9.776, 10.073], [6.393, 2.023, 0.417], [0.735, 4.89, 4.43], [7.686, 6.039, 7.195], [0.188, 3.58, 2.263], [10.071, 6.902, 8.902], [5.795, 5.994, 1.438], [6.129, 1.229, 8.961], [6.267, 5.68, 4.947], [7.794, 1.856, 6.342], [0.321, 10.182, 9.679], [6.962, 0.577, 3.496], [1.432, 9.729, 1.136], [4.538, 0.121, 4.296], [7.657, 3.669, 4.299], [6.939, 7.003, 9.818], [9.794, 7.994, 6.343], [8.765, 2.745, 0.434], [4.708, 6.217, 7.098], [8.696, 1.022, 8.825], [6.115, 3.991, 7.153], [10.706, 0.82, 5.154], [3.918, 8.686, 7.657], [0.63, 2.5, 7.702]]}}, "structure_relaxed_by_dft": {"cubic_cell_side_angstrom": 10.776, "positions_angstrom": {"Ge": [[5.274, 8.875, 6.687], [9.904, 3.994, 0.891], [2.796, 6.033, 10.478]], "Hf": [[2.784, 6.811, 7.484], [4.658, 4.548, 5.651], [8.774, 7.289, 10.504], [7.55, 7.39, 5.546], [10.14, 10.296, 0.723], [7.571, 1.908, 2.145], [1.985, 2.209, 0.027], [6.09, 5.764, 8.403], [5.644, 7.928, 0.398], [7.516, 2.559, 9.499], [3.654, 9.754, 2.534], [7.236, 10.273, 8.523], [0.141, 6.603, 5.369], [10.048, 9.702, 4.919], [10.363, 8.774, 8.217], [2.202, 9.367, 10.054], [6.165, 1.01, 5.291], [5.183, 4.003, 0.651], [1.225, 3.583, 6.107], [3.657, 1.809, 3.533], [7.895, 4.16, 6.266], [0.517, 1.343, 3.132], [6.911, 5.406, 3.039], [2.064, 4.511, 2.763], [9.709, 1.569, 7.011], [4.852, 0.672, 10.543], [9.615, 3.997, 3.839], [7.406, 9.329, 2.755], [10.576, 4.866, 8.838], [1.039, 7.879, 2.127]], "O": [[2.513, 2.649, 1.928], [10.295, 10.306, 2.906], [8.22, 0.027, 1.346], [8.124, 9.422, 4.747], [2.252, 0.315, 3.313], [8.867, 3.684, 8.213], [9.464, 5.322, 10.583], [0.34, 5.286, 6.967], [3.942, 2.711, 10.422], [2.836, 0.556, 9.91], [5.782, 10.592, 6.846], [3.767, 4.513, 3.81], [10.1, 8.254, 0.95], [1.551, 8.264, 8.397], [8.718, 4.84, 2.178], [4.883, 2.526, 5.129], [0.955, 5.929, 1.952], [0.458, 1.221, 0.999], [3.997, 9.343, 0.384], [5.669, 8.217, 5.148], [9.305, 2.073, 3.138], [3.234, 4.898, 0.952], [7.578, 7.318, 3.461], [6.067, 3.496, 2.358], [1.919, 5.509, 9.041], [4.392, 0.881, 1.75], [6.91, 8.472, 7.418], [4.377, 6.544, 9.804], [0.523, 3.63, 10.408], [7.539, 8.18, 1.066], [2.043, 7.488, 0.205], [0.054, 8.024, 3.938], [2.816, 8.06, 2.979], [5.542, 8.961, 2.292], [9.773, 10.3, 6.992], [2.881, 4.542, 6.601], [1.969, 7.205, 5.813], [6.349, 4.286, 9.812], [1.846, 2.631, 4.369], [8.984, 5.686, 4.998], [8.754, 9.102, 9.456], [9.867, 3.27, 5.743], [6.098, 9.74, 10.039], [6.358, 2.032, 0.416], [0.736, 4.89, 4.405], [7.669, 6.007, 7.184], [0.201, 3.526, 2.281], [10.017, 6.867, 8.853], [5.773, 5.959, 1.424], [6.104, 1.238, 8.912], [6.279, 5.625, 4.969], [7.759, 1.839, 6.324], [0.323, 10.111, 9.66], [6.913, 0.576, 3.476], [1.504, 9.679, 1.165], [4.518, 0.111, 4.275], [7.624, 3.635, 4.262], [6.909, 6.983, 9.78], [9.729, 7.966, 6.304], [8.736, 2.733, 0.45], [4.695, 6.22, 7.038], [8.678, 1.015, 8.805], [6.069, 3.973, 7.154], [10.696, 0.847, 5.151], [3.889, 8.617, 7.681], [0.632, 2.548, 7.714]]}}, "run_times": ["melt and quench on the learned potential PET-MAD-S 1.6 (with VASP's single points, to correct its pressure), 6 runs (99 to 102 atoms): 4,153 to 6,294 s each on 4 vCPUs (AMD EPYC, Intel Xeon).", "r²SCAN+rVV10 relaxation in VASP, 6 runs (99 to 102 atoms): 505 to 1,261 s each on 16 vCPUs (AMD EPYC, Intel Xeon).", "r²SCAN response to a field in VASP, 4 runs (99 to 102 atoms): 2,092 to 2,580 s each on 16 vCPUs (AMD EPYC).", "r²SCAN+rVV10 force constants in VASP, 4 runs (99 to 102 atoms): 1,067 to 1,707 s each on 16 vCPUs (AMD EPYC, Intel Xeon).", "r²SCAN+rVV10 elastic constants in VASP, 6 runs (99 to 102 atoms): 1,737 to 2,545 s each on 16 vCPUs (AMD EPYC, Intel Xeon).", "HSE06 levels in VASP, 4 runs (99 to 102 atoms): 299 to 448 s each on 16 vCPUs (AMD EPYC, Intel Xeon).", "r²SCAN optical spectrum in VASP, 4 runs (99 to 102 atoms): 801 to 1,399 s each on 16 vCPUs (AMD EPYC, Intel Xeon)."]}